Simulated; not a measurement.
{"material": "ZrRu on GaN(0001)", "family": "contacts to nitride semiconductors", "design": {"semiconductor": "GaN", "face": "(0001)", "contact": "ZrRu"}, "name": "ZrRu on GaN(0001)", "semiconductor": "GaN", "semiconductor_face": "(0001)", "contact": "ZrRu", "contact_structure": "relaxed from COD 1539013", "contact_space_group": "Pm-3m", "spin": "none, so any magnetic order is left out", "terminating_element": null, "segregated_element": null, "method": "Periodic cells of alternating semiconductor and contact, each with two interfaces and its own orientation of the contact, which takes the strain. The learned potential PET-MAD chose each cell's endings and arrangement. Our DFT code then relaxed all but the semiconductor's middle in r²SCAN (PAW, 480 eV). A barrier joins r²SCAN's Fermi level to the bulk's HSE06 band edges through the electrostatic potential in that middle, with spin–orbit coupling in the valence edge. It is the named face's, and the interface energy is the mean of that face's and the opposite one's. The interface energy is against the bulk semiconductor and the strained contact, whose strain energy is the learned potential's, at the chemical potentials given, which are in the middle of any range that is left free, and against the pure element for any added atoms. That with no reservoir has each cell at the potentials that favour it least, of those that the two crystals allow. A relaxation has settled once its forces are under 0.12 eV/Å and the next step promises under 0.03 eV, or once they are under 0.35 eV/Å and two steps have gained under 0.03 eV.", "check_against_measurements": {"summary": "This method failed its comparison with measurements on such contacts. Against published electron barriers of 13 contacts on GaN and AlN, it was 1.16 eV off (root mean square), though studies of n-type and p-type layers differ by more than that among themselves. Within one study, the difference between two contacts was 1.00 eV off, which is worse than the 0.42 eV of predicting none. AlGaN₂, BN, most compounds and interface energies are unchecked. That comparison came before the search was made to favour stoichiometric faces, and a rerun of most of its cases was still worse than predicting none. The calculated gaps of GaN and AlN are 3.15 and 5.61 eV, against a measured 3.43 (Liu et al., MRS Proceedings) and 6.02 (Physical Review B 82, 075208, 2010). So these values are this method's, and aren't known to be a real contact's.", "properties": {}}, "notes": ["on this polar face the barrier is rough, as the potential's slope in the semiconductor's middle is followed in a straight line to the face", "every interface is clean and at 0 K; the search lets the outer 3 to 4 Å of each crystal mix, which for a reactive metal can take up most or all of the contact, as that may be only 11 Å thick", "the search is short and can miss the lowest arrangement, and the barriers have no image lowering or band bending", "the k-mesh is shifted to leave out the zone's centre, so states at a band's very edge aren't sampled; a negative barrier means that the Fermi level lies in the band, and its size is rough", "VASP supplied the band edges' small steps from the k-mesh to the true extrema, and the spin–orbit shift", "in choosing the cells, any more or less N than a stoichiometric face has was priced at whichever end of the semiconductor's range of chemical potentials favours it least", "the search could add or remove outer atoms, so the element that meets the contact needn't be the one that usually ends this face"], "caution": "Some of these results are doubtful; see the notes after them.", "electron_barrier_eV": 0.2, "hole_barrier_eV": 2.95, "hse06_band_gap_eV": 3.15, "interface_energy_J_per_m2": 1.38, "interface_energy_with_no_reservoir_J_per_m2": 2.31, "values_are": "means over the cells", "cells_without_a_result": 0, "barrier_standard_error_eV": 0.2, "barrier_standard_error_is": "from these cells' scatter", "chemical_potentials_against_the_elements_eV": {"Ga": -0.65, "N": -0.65, "Zr": -0.73, "Ru": -0.73}, "cells": [{"contact_face": "(110)", "contact_strains_percent": [7.0, -4.1], "area_angstrom2": 61.6, "formula": "Ga56N62Ru22Zr25", "electron_barrier_eV": 0.0, "hole_barrier_eV": 3.15, "interface_energy_J_per_m2": 1.32, "rough_electron_barrier_at_the_opposite_face_eV": 1.06, "depth_of_the_deepest_atom_whose_bonding_differs_from_the_bulks_angstrom": 5.8, "k_mesh": [6, 2, 1], "largest_force_eV_per_angstrom": 0.119, "relaxation_settled": true, "thickest_mixed_layer_angstrom": 2.2, "contact_atoms": 47, "contact_atoms_over_3.6_angstrom_from_the_semiconductors": 23, "structure_from_the_learned_potential": {"lattice_angstrom": [[0.0, 5.523, 0.0], [-11.159, -2.761, 0.0], [1.22, 1.626, 35.564]], "species": ["Ru", "Zr", "Ru", "Zr", "Ru", "Zr", "Zr", "Ru", "N", "Ru", "Ru", "Zr", "Zr", "Zr", "Zr", "N", "N", "N", "N", "N", "N", "N", "Ga", "Ga", "Ga", "Ga", "Ga", "Ga", "Ga", "N", "N", "N", "N", "N", "N", "N", "Ga", "Ga", "Ga", "Ga", "Ga", "Ga", "Ga", "N", "N", "N", "N", "N", "N", "N", "Ga", "Ga", "Ga", "Ga", "Ga", "Ga", "Ga", "N", "N", "N", "N", "N", "N", "N", "Ga", "Ga", "Ga", "Ga", "Ga", "Ga", "Ga", "N", "N", "N", "N", "N", "N", "N", "Ga", "Ga", "Ga", "Ga", "Ga", "Ga", "Ga", "N", "N", "N", "N", "N", "N", "N", "Ga", "Ga", "Ga", "Ga", "Ga", "Ga", "Ga", "N", "N", "N", "N", "N", "N", "N", "Ga", "Ga", "Ga", "Ga", "Ga", "Ga", "Ga", "Ga", "N", "N", "Ga", "N", "N", "Ga", "N", "Ga", "Ga", "Ga", "N", "N", "Ga", "Zr", "N", "N", "N", "Zr", "Zr", "Zr", "Zr", "Ru", "N", "N", "Ru", "Ru", "Ru", "Zr", "Zr", "Ru", "Zr", "Zr", "Ru", "Ru", "Ru", "Zr", "Zr", "Zr", "Zr", "Ru", "Ru", "Ru", "Ru", "Zr", "Zr", "Zr", "Zr", "Ru", "Ru", "Ru", "Ru"], "cartesian_positions_angstrom": [[-10.338, -1.972, -15.096], [-4.726, -0.868, -15.02], [-1.948, 4.108, -15.028], [-1.958, 1.373, -15.001], [-4.744, 1.958, -14.961], [-10.233, 0.702, -14.883], [-7.604, 2.604, -14.832], [-7.455, -0.148, -14.818], [-9.524, 2.445, -13.505], [-0.709, 2.268, -12.93], [-3.342, 0.216, -12.836], [-0.407, 5.185, -12.726], [-5.811, 0.799, -12.642], [-8.969, -1.253, -12.506], [-3.342, 3.108, -12.516], [-1.667, 2.751, -10.845], [-4.756, 2.736, -10.8], [-7.988, 2.891, -10.776], [-9.503, -0.057, -10.725], [-3.17, -0.061, -10.686], [-6.384, 0.078, -10.682], [0.0, 5.443, -10.648], [-0.009, 1.824, -10.139], [-9.504, 1.809, -10.118], [-4.8, -0.923, -10.08], [-6.418, 1.967, -10.034], [-3.199, 1.744, -10.002], [-1.61, 4.54, -9.996], [-7.909, -0.87, -9.914], [-0.01, 1.846, -8.168], [-9.542, 1.837, -8.145], [-4.787, -0.922, -8.127], [-6.377, 1.869, -8.108], [-3.188, 1.831, -8.089], [-1.598, 4.579, -8.084], [-7.957, -0.906, -8.025], [-11.142, -2.759, -7.497], [-9.587, 0.012, -7.464], [-4.78, 2.774, -7.449], [-6.354, 0.024, -7.439], [-1.582, 2.74, -7.444], [-7.981, 2.758, -7.432], [-3.192, -0.018, -7.444], [-9.574, 0.002, -5.519], [-6.368, 0.009, -5.504], [-7.972, 2.76, -5.5], [-3.188, -0.003, -5.51], [-4.78, 2.764, -5.512], [0.004, 0.001, -5.54], [-1.591, 2.754, -5.51], [0.003, 1.834, -4.864], [-7.973, -0.914, -4.868], [-9.571, 1.841, -4.864], [-4.78, -0.919, -4.857], [-6.375, 1.847, -4.857], [-1.585, 4.602, -4.87], [-3.187, 1.84, -4.862], [0.0, 1.841, -2.917], [-7.971, -0.92, -2.917], [-9.565, 1.841, -2.917], [-4.783, -0.92, -2.917], [-6.377, 1.841, -2.917], [-1.594, 4.602, -2.917], [-3.188, 1.841, -2.917], [-9.565, 0.0, -2.277], [-6.377, 0.0, -2.277], [-7.971, 2.761, -2.277], [-3.188, 0.0, -2.277], [-4.783, 2.761, -2.277], [0.0, 0.0, -2.277], [-1.594, 2.761, -2.277], [-9.565, 0.0, -0.32], [-6.377, 0.0, -0.32], [-7.971, 2.761, -0.32], [-3.188, 0.0, -0.32], [-4.783, 2.761, -0.32], [0.0, 0.0, -0.32], [-1.594, 2.761, -0.32], [0.0, 1.841, 0.32], [-7.971, -0.92, 0.32], [-9.565, 1.841, 0.32], [-4.783, -0.92, 0.32], [-6.377, 1.841, 0.32], [-1.594, 4.602, 0.32], [-3.188, 1.841, 0.32], [0.0, 1.841, 2.277], [-7.971, -0.92, 2.277], [-9.565, 1.841, 2.277], [-4.783, -0.92, 2.277], [-6.377, 1.841, 2.277], [-1.594, 4.602, 2.277], [-3.188, 1.841, 2.277], [-9.565, 0.0, 2.917], [-6.377, 0.0, 2.917], [-7.971, 2.761, 2.917], [-3.188, 0.0, 2.917], [-4.783, 2.761, 2.917], [0.0, 0.0, 2.917], [-1.594, 2.761, 2.917], [-9.572, 0.028, 4.947], [-6.43, -0.023, 4.852], [-8.073, 2.804, 4.901], [-3.128, -0.064, 4.837], [-4.79, 2.753, 4.914], [0.003, 0.012, 4.939], [-1.504, 2.768, 4.881], [0.051, 1.823, 5.662], [-8.028, -0.899, 5.614], [-9.622, 1.839, 5.683], [-4.781, -0.756, 5.407], [-6.58, 1.788, 5.37], [-1.528, 4.574, 5.606], [-2.986, 1.739, 5.357], [-4.76, 2.715, 6.861], [-3.218, 1.714, 7.305], [-4.769, -0.98, 7.415], [-3.149, -0.098, 8.271], [-6.384, 1.826, 7.342], [-7.954, -0.834, 7.589], [-6.296, 0.03, 8.129], [-1.563, 4.547, 7.557], [-1.729, 2.691, 8.117], [-7.887, 2.836, 8.142], [-9.617, -0.006, 8.532], [-0.04, 1.823, 7.657], [-9.533, 1.868, 7.721], [-0.008, 0.008, 8.557], [-4.864, 2.6, 9.372], [-5.395, 0.594, 9.866], [-2.692, 2.414, 9.911], [-7.051, 3.07, 9.94], [-0.841, 2.874, 11.06], [-8.953, 2.35, 11.046], [-3.422, 0.636, 11.072], [-6.293, -0.95, 11.3], [-6.135, 1.806, 11.479], [-7.765, 0.606, 11.525], [-2.025, 4.637, 11.526], [-9.345, -0.549, 11.183], [-3.664, 3.447, 11.513], [-0.407, 0.243, 11.211], [-10.469, -1.534, 13.471], [-7.759, 0.588, 13.631], [-4.91, -0.151, 13.656], [-2.075, 4.668, 13.624], [-4.891, 2.598, 13.676], [-7.709, 3.349, 13.614], [-2.062, 1.896, 13.609], [-10.475, 1.226, 13.556], [-9.114, 2.304, 15.932], [-6.319, -1.152, 15.961], [-0.684, 2.921, 15.897], [-3.496, 0.86, 15.941], [-9.1, -0.483, 15.955], [-6.313, 1.596, 15.99], [-0.692, 0.181, 15.914], [-3.506, 3.631, 15.962], [-7.698, 0.57, 18.305], [-4.897, 2.612, 18.283], [-10.481, -1.514, 18.284], [-2.078, 4.649, 18.22], [-7.663, 3.336, 18.346], [-4.935, -0.185, 18.293], [-10.463, 1.281, 18.228], [-2.142, 1.873, 18.227]]}, "structure_relaxed_in_r2scan": {"lattice_angstrom": [[0.0, 5.523, 0.0], [-11.159, -2.761, 0.0], [1.249, 1.595, 35.537]], "species": ["Ru", "Zr", "Ru", "Zr", "Ru", "Zr", "Zr", "Ru", "N", "Ru", "Ru", "Zr", "Zr", "Zr", "Zr", "N", "N", "N", "N", "N", "N", "N", "Ga", "Ga", "Ga", "Ga", "Ga", "Ga", "Ga", "N", "N", "N", "N", "N", "N", "N", "Ga", "Ga", "Ga", "Ga", "Ga", "Ga", "Ga", "N", "N", "N", "N", "N", "N", "N", "Ga", "Ga", "Ga", "Ga", "Ga", "Ga", "Ga", "N", "N", "N", "N", "N", "N", "N", "Ga", "Ga", "Ga", "Ga", "Ga", "Ga", "Ga", "N", "N", "N", "N", "N", "N", "N", "Ga", "Ga", "Ga", "Ga", "Ga", "Ga", "Ga", "N", "N", "N", "N", "N", "N", "N", "Ga", "Ga", "Ga", "Ga", "Ga", "Ga", "Ga", "N", "N", "N", "N", "N", "N", "N", "Ga", "Ga", "Ga", "Ga", "Ga", "Ga", "Ga", "Ga", "N", "N", "Ga", "N", "N", "Ga", "N", "Ga", "Ga", "Ga", "N", "N", "Ga", "Zr", "N", "N", "N", "Zr", "Zr", "Zr", "Zr", "Ru", "N", "N", "Ru", "Ru", "Ru", "Zr", "Zr", "Ru", "Zr", "Zr", "Ru", "Ru", "Ru", "Zr", "Zr", "Zr", "Zr", "Ru", "Ru", "Ru", "Ru", "Zr", "Zr", "Zr", "Zr", "Ru", "Ru", "Ru", "Ru"], "cartesian_positions_angstrom": [[-10.42, -1.886, -15.148], [-4.771, -0.854, -15.002], [-2.007, 4.151, -15.074], [-2.02, 1.384, -15.004], [-4.77, 1.989, -14.996], [-10.284, 0.791, -14.902], [-7.644, 2.652, -14.795], [-7.499, -0.09, -14.843], [-9.57, 2.548, -13.57], [-0.706, 2.376, -12.971], [-3.41, 0.277, -12.839], [-0.425, 5.195, -12.706], [-5.89, 0.788, -12.662], [-9.094, -1.128, -12.563], [-3.37, 3.092, -12.516], [-1.664, 2.736, -10.805], [-4.743, 2.731, -10.751], [-7.982, 2.866, -10.757], [-9.494, -0.055, -10.675], [-3.163, -0.078, -10.674], [-6.369, 0.074, -10.675], [-0.014, 5.427, -10.626], [-0.014, 1.82, -10.17], [-9.495, 1.813, -10.13], [-4.796, -0.93, -10.089], [-6.413, 1.951, -10.046], [-3.188, 1.73, -10.011], [-1.613, 4.518, -9.989], [-7.9, -0.9, -9.95], [-0.005, 1.835, -8.148], [-9.543, 1.834, -8.123], [-4.784, -0.928, -8.102], [-6.372, 1.859, -8.092], [-3.183, 1.822, -8.072], [-1.595, 4.572, -8.056], [-7.951, -0.915, -8.027], [-11.139, -2.765, -7.505], [-9.579, 0.002, -7.488], [-4.777, 2.765, -7.46], [-6.356, 0.015, -7.452], [-1.576, 2.73, -7.452], [-7.976, 2.754, -7.448], [-3.19, -0.024, -7.45], [-9.569, -0.003, -5.514], [-6.368, 0.005, -5.495], [-7.969, 2.757, -5.493], [-3.186, -0.007, -5.496], [-4.778, 2.76, -5.501], [0.006, -0.003, -5.525], [-1.589, 2.75, -5.497], [0.007, 1.831, -4.876], [-7.972, -0.918, -4.882], [-9.568, 1.836, -4.878], [-4.78, -0.923, -4.87], [-6.374, 1.843, -4.87], [-1.584, 4.598, -4.882], [-3.185, 1.836, -4.873], [0.0, 1.841, -2.917], [-7.971, -0.92, -2.917], [-9.565, 1.841, -2.917], [-4.783, -0.92, -2.917], [-6.377, 1.841, -2.917], [-1.594, 4.602, -2.917], [-3.188, 1.841, -2.917], [-9.565, 0.0, -2.277], [-6.377, 0.0, -2.277], [-7.971, 2.761, -2.277], [-3.188, 0.0, -2.277], [-4.783, 2.761, -2.277], [0.0, 0.0, -2.277], [-1.594, 2.761, -2.277], [-9.565, 0.0, -0.32], [-6.377, 0.0, -0.32], [-7.971, 2.761, -0.32], [-3.188, 0.0, -0.32], [-4.783, 2.761, -0.32], [0.0, 0.0, -0.32], [-1.594, 2.761, -0.32], [0.0, 1.841, 0.32], [-7.971, -0.92, 0.32], [-9.565, 1.841, 0.32], [-4.783, -0.92, 0.32], [-6.377, 1.841, 0.32], [-1.594, 4.602, 0.32], [-3.188, 1.841, 0.32], [0.0, 1.841, 2.277], [-7.971, -0.92, 2.277], [-9.565, 1.841, 2.277], [-4.783, -0.92, 2.277], [-6.377, 1.841, 2.277], [-1.594, 4.602, 2.277], [-3.188, 1.841, 2.277], [-9.565, 0.0, 2.917], [-6.377, 0.0, 2.917], [-7.971, 2.761, 2.917], [-3.188, 0.0, 2.917], [-4.783, 2.761, 2.917], [0.0, 0.0, 2.917], [-1.594, 2.761, 2.917], [-9.568, 0.026, 4.925], [-6.421, -0.016, 4.832], [-8.064, 2.804, 4.877], [-3.125, -0.061, 4.823], [-4.787, 2.756, 4.893], [0.012, 0.009, 4.91], [-1.499, 2.762, 4.85], [0.051, 1.818, 5.666], [-8.019, -0.896, 5.617], [-9.613, 1.838, 5.689], [-4.777, -0.756, 5.43], [-6.566, 1.795, 5.376], [-1.518, 4.566, 5.607], [-2.979, 1.741, 5.377], [-4.747, 2.715, 6.888], [-3.192, 1.74, 7.288], [-4.776, -0.972, 7.389], [-3.116, -0.105, 8.296], [-6.378, 1.831, 7.315], [-7.939, -0.833, 7.567], [-6.284, 0.05, 8.145], [-1.531, 4.536, 7.525], [-1.715, 2.698, 8.145], [-7.87, 2.843, 8.137], [-9.619, -0.011, 8.54], [-0.032, 1.817, 7.633], [-9.512, 1.87, 7.684], [0.011, -0.004, 8.546], [-4.854, 2.658, 9.426], [-5.438, 0.596, 9.887], [-2.641, 2.371, 9.95], [-7.078, 3.074, 9.938], [-0.873, 2.88, 11.147], [-8.94, 2.376, 11.055], [-3.44, 0.584, 10.95], [-6.36, -0.933, 11.297], [-6.183, 1.816, 11.496], [-7.828, 0.608, 11.592], [-2.07, 4.653, 11.565], [-9.428, -0.516, 11.154], [-3.703, 3.418, 11.532], [-0.376, 0.194, 11.213], [-10.488, -1.538, 13.516], [-7.784, 0.57, 13.64], [-4.961, -0.17, 13.706], [-2.12, 4.723, 13.621], [-4.92, 2.576, 13.676], [-7.742, 3.337, 13.678], [-2.038, 1.937, 13.698], [-10.504, 1.239, 13.635], [-9.126, 2.289, 15.946], [-6.32, -1.158, 15.96], [-0.713, 2.948, 15.898], [-3.531, 0.877, 15.96], [-9.114, -0.487, 15.987], [-6.322, 1.599, 16.022], [-0.724, 0.201, 15.953], [-3.532, 3.643, 15.998], [-7.696, 0.577, 18.3], [-4.926, 2.612, 18.292], [-10.494, -1.511, 18.25], [-2.108, 4.654, 18.208], [-7.68, 3.35, 18.306], [-4.938, -0.175, 18.284], [-10.5, 1.278, 18.196], [-2.16, 1.891, 18.211]]}}, {"contact_face": "(111)", "contact_strains_percent": [5.7, 5.7], "area_angstrom2": 61.6, "formula": "Ga56N62Ru21Zr27", "electron_barrier_eV": 0.39, "hole_barrier_eV": 2.76, "interface_energy_J_per_m2": 1.43, "rough_electron_barrier_at_the_opposite_face_eV": 0.8, "depth_of_the_deepest_atom_whose_bonding_differs_from_the_bulks_angstrom": 5.2, "k_mesh": [4, 4, 1], "largest_force_eV_per_angstrom": 0.086, "relaxation_settled": true, "thickest_mixed_layer_angstrom": 1.5, "contact_atoms": 48, "contact_atoms_over_3.6_angstrom_from_the_semiconductors": 29, "structure_from_the_learned_potential": {"lattice_angstrom": [[-1.594, 8.284, 0.0], [-6.377, -5.523, 0.0], [1.153, -3.973, 36.853]], "species": ["Ru", "Ru", "Ru", "Zr", "Zr", "Zr", "Ru", "Ru", "Ru", "N", "Zr", "Zr", "Zr", "Zr", "N", "N", "N", "N", "N", "N", "N", "Ga", "Ga", "Ga", "Ga", "Ga", "Ga", "Ga", "N", "N", "N", "N", "N", "N", "N", "Ga", "Ga", "Ga", "Ga", "Ga", "Ga", "Ga", "N", "N", "N", "N", "N", "N", "N", "Ga", "Ga", "Ga", "Ga", "Ga", "Ga", "Ga", "N", "N", "N", "N", "N", "N", "N", "Ga", "Ga", "Ga", "Ga", "Ga", "Ga", "Ga", "N", "N", "N", "N", "N", "N", "N", "Ga", "Ga", "Ga", "Ga", "Ga", "Ga", "Ga", "N", "N", "N", "N", "N", "N", "N", "Ga", "Ga", "Ga", "Ga", "Ga", "Ga", "Ga", "N", "N", "N", "N", "N", "N", "N", "Ga", "Ga", "Ga", "Ga", "Ga", "Ga", "Ga", "Ga", "Ga", "Ga", "N", "N", "N", "Ga", "N", "Ga", "N", "N", "N", "Zr", "Ga", "Zr", "Ga", "N", "N", "N", "Zr", "N", "N", "Zr", "Zr", "Ru", "Ru", "Ru", "Zr", "Zr", "Zr", "Ru", "Ru", "Ru", "Zr", "Zr", "Zr", "Ru", "Ru", "Ru", "Zr", "Zr", "Zr", "Ru", "Ru", "Ru", "Zr", "Zr", "Zr", "Ru", "Ru", "Ru", "Zr", "Zr", "Zr"], "cartesian_positions_angstrom": [[-0.283, 0.221, -15.773], [-5.129, -0.708, -15.741], [-3.444, 3.845, -15.676], [-2.417, -1.684, -14.895], [-5.6, 2.174, -14.846], [-0.853, 2.972, -14.803], [-1.423, 5.86, -14.112], [-2.781, 0.914, -14.078], [-4.541, -3.385, -14.058], [-4.521, 1.488, -13.137], [-0.274, 0.17, -13.059], [-5.706, -0.192, -12.833], [-3.465, 3.155, -12.503], [-3.167, -1.918, -11.941], [-1.721, 2.782, -10.856], [-6.368, -5.484, -10.829], [-6.347, -0.009, -10.735], [-3.278, 5.5, -10.735], [-4.681, 2.782, -10.665], [-3.182, -0.141, -10.656], [-4.71, -2.701, -10.667], [-6.407, -3.604, -10.222], [-6.338, 1.878, -10.179], [-1.608, 4.603, -10.154], [-3.158, 1.727, -10.009], [-1.478, -0.88, -9.981], [-4.807, 4.509, -9.873], [-4.833, -0.893, -9.88], [-6.383, -3.66, -8.211], [-6.372, 1.856, -8.183], [-1.601, 4.607, -8.175], [-3.173, 1.807, -8.087], [-1.561, -0.926, -8.079], [-4.788, 4.595, -7.999], [-4.794, -0.908, -8.001], [-1.581, 2.77, -7.491], [-6.342, -5.486, -7.487], [-6.416, 0.034, -7.464], [-4.782, 2.72, -7.442], [-3.164, 5.514, -7.436], [-4.819, -2.77, -7.429], [-3.164, -0.013, -7.41], [-4.794, -2.766, -5.498], [-6.389, 0.01, -5.521], [-3.179, -0.005, -5.487], [-4.781, 2.749, -5.507], [0.01, 0.011, -5.537], [-1.59, 2.766, -5.538], [-3.18, 5.521, -5.503], [-6.384, -3.681, -4.86], [-1.59, 4.598, -4.861], [-4.79, -0.917, -4.866], [-6.379, 1.844, -4.861], [-1.578, -0.92, -4.862], [-3.179, 1.844, -4.863], [-4.783, 4.6, -4.867], [-6.377, -3.682, -2.917], [-1.594, 4.602, -2.917], [-4.783, -0.92, -2.917], [-6.377, 1.841, -2.917], [-1.594, -0.92, -2.917], [-3.188, 1.841, -2.917], [-4.783, 4.602, -2.917], [-4.783, -2.761, -2.277], [-6.377, 0.0, -2.277], [-3.188, 0.0, -2.277], [-4.783, 2.761, -2.277], [0.0, 0.0, -2.277], [-1.594, 2.761, -2.277], [-3.188, 5.522, -2.277], [-4.783, -2.761, -0.32], [-6.377, 0.0, -0.32], [-3.188, 0.0, -0.32], [-4.783, 2.761, -0.32], [0.0, 0.0, -0.32], [-1.594, 2.761, -0.32], [-3.188, 5.522, -0.32], [-6.377, -3.682, 0.32], [-1.594, 4.602, 0.32], [-4.783, -0.92, 0.32], [-6.377, 1.841, 0.32], [-1.594, -0.92, 0.32], [-3.188, 1.841, 0.32], [-4.783, 4.602, 0.32], [-6.377, -3.682, 2.277], [-1.594, 4.602, 2.277], [-4.783, -0.92, 2.277], [-6.377, 1.841, 2.277], [-1.594, -0.92, 2.277], [-3.188, 1.841, 2.277], [-4.783, 4.602, 2.277], [-4.783, -2.761, 2.917], [-6.377, 0.0, 2.917], [-3.188, 0.0, 2.917], [-4.783, 2.761, 2.917], [0.0, 0.0, 2.917], [-1.594, 2.761, 2.917], [-3.188, 5.522, 2.917], [-4.796, -2.788, 4.887], [-6.413, -0.027, 4.969], [-3.146, -0.027, 4.897], [-4.803, 2.791, 4.801], [0.023, 0.03, 4.85], [-1.598, 2.754, 4.899], [-3.195, 5.55, 4.935], [-6.407, -3.692, 5.568], [-1.696, 4.555, 5.521], [-4.717, -0.962, 5.478], [-6.362, 1.89, 5.455], [-1.517, -0.898, 5.719], [-3.198, 1.816, 5.52], [-4.779, 4.611, 5.529], [-6.217, -0.246, 7.388], [-4.264, 2.611, 7.44], [-4.749, -2.559, 7.765], [-6.38, -3.772, 7.601], [-6.177, 1.692, 7.504], [-4.856, 4.494, 7.523], [-8.187, 2.448, 7.78], [-1.462, 4.504, 7.95], [-1.334, 2.697, 8.632], [-3.259, 2.412, 9.128], [-2.212, 7.252, 9.502], [-4.059, -1.698, 9.38], [-4.576, 0.672, 9.59], [-1.864, 5.227, 9.802], [-4.886, 4.17, 9.78], [-2.315, -1.316, 10.33], [-0.817, 2.992, 10.685], [-5.063, 2.326, 10.963], [-6.325, 0.009, 10.778], [-7.257, 2.097, 11.082], [-3.238, 0.29, 11.13], [-5.042, -4.088, 11.024], [-2.76, 2.475, 11.265], [-5.148, -1.943, 11.152], [-3.418, 5.267, 12.07], [-4.981, 0.76, 12.342], [-0.322, 1.646, 12.304], [-0.924, 4.666, 12.82], [-2.304, -0.183, 13.01], [-5.44, 3.681, 12.913], [-7.608, 1.763, 13.897], [-2.872, 2.619, 13.974], [-4.501, -1.92, 13.934], [-3.4, 5.423, 14.85], [-5.026, 0.818, 14.896], [-6.564, -3.716, 14.845], [-7.157, -0.987, 15.694], [-2.318, -0.106, 15.754], [-5.517, 3.611, 15.724], [-4.448, -1.925, 16.623], [-7.665, 1.771, 16.615], [-2.865, 2.678, 16.611], [-3.394, 5.435, 17.521], [-5.006, 0.843, 17.547], [-6.587, -3.761, 17.535], [-7.113, -0.989, 18.427], [-2.346, -0.082, 18.457], [-5.519, 3.598, 18.434], [-4.452, -1.911, 19.308], [-7.663, 1.756, 19.359], [-2.866, 2.675, 19.324], [-3.397, 5.434, 20.247], [-5.021, 0.874, 20.279], [-6.551, -3.753, 20.211]]}, "structure_relaxed_in_r2scan": {"lattice_angstrom": [[-1.594, 8.284, 0.0], [-6.377, -5.523, 0.0], [1.194, -3.967, 36.835]], "species": ["Ru", "Ru", "Ru", "Zr", "Zr", "Zr", "Ru", "Ru", "Ru", "N", "Zr", "Zr", "Zr", "Zr", "N", "N", "N", "N", "N", "N", "N", "Ga", "Ga", "Ga", "Ga", "Ga", "Ga", "Ga", "N", "N", "N", "N", "N", "N", "N", "Ga", "Ga", "Ga", "Ga", "Ga", "Ga", "Ga", "N", "N", "N", "N", "N", "N", "N", "Ga", "Ga", "Ga", "Ga", "Ga", "Ga", "Ga", "N", "N", "N", "N", "N", "N", "N", "Ga", "Ga", "Ga", "Ga", "Ga", "Ga", "Ga", "N", "N", "N", "N", "N", "N", "N", "Ga", "Ga", "Ga", "Ga", "Ga", "Ga", "Ga", "N", "N", "N", "N", "N", "N", "N", "Ga", "Ga", "Ga", "Ga", "Ga", "Ga", "Ga", "N", "N", "N", "N", "N", "N", "N", "Ga", "Ga", "Ga", "Ga", "Ga", "Ga", "Ga", "Ga", "Ga", "Ga", "N", "N", "N", "Ga", "N", "Ga", "N", "N", "N", "Zr", "Ga", "Zr", "Ga", "N", "N", "N", "Zr", "N", "N", "Zr", "Zr", "Ru", "Ru", "Ru", "Zr", "Zr", "Zr", "Ru", "Ru", "Ru", "Zr", "Zr", "Zr", "Ru", "Ru", "Ru", "Zr", "Zr", "Zr", "Ru", "Ru", "Ru", "Zr", "Zr", "Zr", "Ru", "Ru", "Ru", "Zr", "Zr", "Zr"], "cartesian_positions_angstrom": [[-0.302, 0.245, -15.794], [-5.127, -0.701, -15.761], [-3.436, 3.85, -15.715], [-2.417, -1.688, -14.901], [-5.579, 2.187, -14.829], [-0.86, 3.013, -14.785], [-1.427, 5.868, -14.104], [-2.752, 0.925, -14.066], [-4.466, -3.347, -14.056], [-4.513, 1.545, -13.127], [-0.324, 0.147, -13.064], [-5.67, -0.171, -12.819], [-3.451, 3.209, -12.517], [-3.184, -1.928, -11.994], [-1.715, 2.775, -10.812], [-6.382, -5.491, -10.834], [-6.343, -0.011, -10.733], [-3.282, 5.496, -10.723], [-4.686, 2.789, -10.66], [-3.191, -0.134, -10.646], [-4.717, -2.714, -10.652], [-6.414, -3.611, -10.239], [-6.343, 1.882, -10.204], [-1.608, 4.603, -10.17], [-3.166, 1.731, -10.026], [-1.498, -0.892, -9.998], [-4.811, 4.519, -9.883], [-4.829, -0.902, -9.893], [-6.384, -3.667, -8.193], [-6.375, 1.853, -8.173], [-1.601, 4.608, -8.159], [-3.181, 1.808, -8.076], [-1.568, -0.928, -8.074], [-4.789, 4.597, -7.987], [-4.796, -0.914, -7.995], [-1.585, 2.767, -7.505], [-6.347, -5.492, -7.497], [-6.416, 0.031, -7.472], [-4.786, 2.722, -7.454], [-3.165, 5.512, -7.445], [-4.822, -2.774, -7.439], [-3.169, -0.014, -7.425], [-4.794, -2.765, -5.491], [-6.388, 0.009, -5.512], [-3.18, -0.007, -5.484], [-4.783, 2.748, -5.5], [0.007, 0.009, -5.528], [-1.592, 2.764, -5.531], [-3.182, 5.521, -5.496], [-6.386, -3.682, -4.869], [-1.592, 4.597, -4.87], [-4.791, -0.918, -4.874], [-6.381, 1.844, -4.868], [-1.581, -0.921, -4.87], [-3.181, 1.841, -4.873], [-4.785, 4.598, -4.876], [-6.377, -3.682, -2.917], [-1.594, 4.602, -2.917], [-4.783, -0.92, -2.917], [-6.377, 1.841, -2.917], [-1.594, -0.92, -2.917], [-3.188, 1.841, -2.917], [-4.783, 4.602, -2.917], [-4.783, -2.761, -2.277], [-6.377, 0.0, -2.277], [-3.188, 0.0, -2.277], [-4.783, 2.761, -2.277], [0.0, 0.0, -2.277], [-1.594, 2.761, -2.277], [-3.188, 5.522, -2.277], [-4.783, -2.761, -0.32], [-6.377, 0.0, -0.32], [-3.188, 0.0, -0.32], [-4.783, 2.761, -0.32], [0.0, 0.0, -0.32], [-1.594, 2.761, -0.32], [-3.188, 5.522, -0.32], [-6.377, -3.682, 0.32], [-1.594, 4.602, 0.32], [-4.783, -0.92, 0.32], [-6.377, 1.841, 0.32], [-1.594, -0.92, 0.32], [-3.188, 1.841, 0.32], [-4.783, 4.602, 0.32], [-6.377, -3.682, 2.277], [-1.594, 4.602, 2.277], [-4.783, -0.92, 2.277], [-6.377, 1.841, 2.277], [-1.594, -0.92, 2.277], [-3.188, 1.841, 2.277], [-4.783, 4.602, 2.277], [-4.783, -2.761, 2.917], [-6.377, 0.0, 2.917], [-3.188, 0.0, 2.917], [-4.783, 2.761, 2.917], [0.0, 0.0, 2.917], [-1.594, 2.761, 2.917], [-3.188, 5.522, 2.917], [-4.799, -2.785, 4.879], [-6.424, -0.034, 4.923], [-3.156, -0.034, 4.896], [-4.802, 2.791, 4.794], [0.027, 0.026, 4.83], [-1.61, 2.762, 4.895], [-3.187, 5.544, 4.928], [-6.42, -3.694, 5.541], [-1.696, 4.556, 5.635], [-4.747, -0.952, 5.469], [-6.363, 1.862, 5.431], [-1.518, -0.896, 5.701], [-3.203, 1.81, 5.52], [-4.774, 4.615, 5.523], [-6.145, -0.225, 7.47], [-4.332, 2.607, 7.428], [-4.755, -2.632, 7.781], [-6.388, -3.769, 7.543], [-6.191, 1.712, 7.446], [-4.858, 4.477, 7.502], [-8.138, 2.461, 7.764], [-1.432, 4.507, 7.806], [-1.366, 2.706, 8.562], [-3.275, 2.468, 9.078], [-2.192, 7.252, 9.452], [-4.064, -1.693, 9.331], [-4.509, 0.684, 9.586], [-1.849, 5.231, 9.775], [-4.852, 4.168, 9.808], [-2.305, -1.303, 10.292], [-0.834, 2.962, 10.56], [-5.013, 2.325, 10.984], [-6.33, 0.021, 10.665], [-7.236, 2.097, 11.036], [-3.205, 0.288, 11.104], [-5.038, -4.096, 10.971], [-2.749, 2.477, 11.247], [-5.238, -1.941, 11.053], [-3.392, 5.284, 12.016], [-5.0, 0.733, 12.313], [-0.332, 1.617, 12.237], [-0.884, 4.715, 12.919], [-2.266, -0.168, 13.001], [-5.413, 3.701, 12.883], [-7.586, 1.797, 13.897], [-2.834, 2.669, 13.97], [-4.46, -1.881, 13.929], [-3.398, 5.445, 14.837], [-4.969, 0.865, 14.861], [-6.521, -3.679, 14.786], [-7.124, -0.948, 15.672], [-2.283, -0.071, 15.744], [-5.476, 3.641, 15.707], [-4.414, -1.892, 16.605], [-7.623, 1.822, 16.602], [-2.821, 2.699, 16.607], [-3.352, 5.477, 17.491], [-4.962, 0.872, 17.52], [-6.544, -3.726, 17.494], [-7.076, -0.966, 18.396], [-2.296, -0.043, 18.449], [-5.462, 3.624, 18.423], [-4.418, -1.89, 19.272], [-7.602, 1.788, 19.321], [-2.817, 2.698, 19.263], [-3.348, 5.474, 20.221], [-4.986, 0.88, 20.243], [-6.486, -3.718, 20.187]]}}], "notes_on_the_results": {"notes": ["in cell 2 one or more of the contact's atoms have at least four N neighbours, as in their nitride, which the mixed layer's thickness can miss; the barrier is that of this reacted interface", "in cells 1 and 2 the two interfaces together hold much more N than the semiconductor's formula gives, as the search could add and remove atoms; a real contact with less N to draw on could have another barrier", "at electron barriers under 0.29 eV the Fermi level is inside r²SCAN's own conduction band, whose electrons may hold the barrier up", "in all of its cells the two crystals have mixed, so the interface isn't abrupt: the barrier there is that of the mixed layer found, and not of the contact's own crystal and face, and the interface energy includes the heat of that reaction, as far as this thin cell and short search let it go", "the search could add or remove atoms at the chemical potentials given, as if from a reservoir, and the interface energy includes what that gained; had the two crystals been their only source, with pure elements left over, the same cells would give 2.31 J/m², or less if those elements reacted in turn"]}, "run_times": ["structure search with the learned potential PET-MAD, 2 runs (165 to 166 atoms): 535 to 565 s each on 16 vCPUs (Intel Xeon).", "r²SCAN relaxation in our DFT code, 2 runs (165 to 166 atoms): 302 to 843 s each on 16 vCPUs (AMD EPYC, Intel Xeon).", "r²SCAN single point in our DFT code (165 atoms): 1,457 s on 16 vCPUs (Intel Xeon).", "r²SCAN single point in our DFT code (166 atoms): 223 s on 16 vCPUs (Intel Xeon)."]}